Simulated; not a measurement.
{"formula": "Na4VO4", "space_group": "P-1", "property": "relaxed structure and formation energy", "method": {"name": "r²SCAN+U (U = 1 eV on V)", "program": "dft", "known_error": "On oxides and halides with a U in our tests, it missed measured formation enthalpies by 0.03 eV per atom and volumes by 1% on average. Its competing phases and elements may have used any of our builds. Put on one zero, their energies agreed within 0.13 meV per atom in nine of ten, but about one magnetic run in fifty ended in another state."}, "notes": ["The hull is built from a list of measured and predicted phases of these elements, in the same method. Most of those were relaxed by a learned potential and then loosely by DFT, which in a few left the potential's cell as it was.", "The energies of the metals with a U, and of O₂, F₂ and Cl₂, each have a shift that is fitted to measured formation enthalpies.", "A label such as Na1 counts that element's sites, in the structure's order.", "The formation energy is relative to bcc Na, V's fitted energy and O₂'s fitted energy.", "Our list of phases has no other structure of this formula, so none was compared.", "The relaxed crystal is itself among the listed phases, one from the Materials Project.", "Its gap is called direct or indirect in the zone of the magnetic cell, which is twice as large as the crystal's primitive cell and folds its bands.", "In our tests on six oxides and oxyhalides of Ti or V with one d electron, the gap in r²SCAN with a U was 0.1 to 0.7 eV too narrow in three, but about 0.8 too wide in the three whose measured gaps are only 0.1 to 0.2 eV.", "r²SCAN+U can choose the wrong magnetic order, or give one to a crystal that really has none.", "A U can give moments to a compound with one d electron that really has none, as it does the metal SrVO₃, and VO₂, whose ions really pair."], "caution": "Some of these results are doubtful; see the notes after them.", "values": {"formation_energy_eV_per_atom": -2.047, "energy_above_hull_meV_per_atom": 0, "band_gap_eV": 0.96, "gap_is_direct": false, "least_direct_gap_eV": 1.0, "density_g_per_cm3": 2.81, "volume_Å3_per_atom": 13.59, "magnetic_order": "antiferromagnetic", "kind_of_order_is_decided_in_this_method": true, "net_moment_μB_per_formula_unit": 0.0, "dimensions_of_bonding": 3, "is_polar": false, "nearest_neighbours_Å": {"V–O": 1.78, "Na–O": 2.28}, "neighbours": {"Na1": "5 O at 2.33 to 2.43 Å [NaO₅ square pyramid]", "Na2": "5 O (1 at 2.33, 3 at 2.34 and 1 at 3.08 Å) and 4 Na at 3.03 to 3.13 Å [2 more O at 3.60 to 3.66 Å]", "Na3": "4 O at 2.28 to 2.34 Å [NaO₄, with angles of 88 to 128°]", "Na4": "6 O (5 at 2.34 to 2.47 and 1 at 3.17 Å), 2 V at 2.91 and 3.03 Å and 8 Na at 3.03 to 3.38 Å [1 more V at 3.20 Å]", "V": "4 O (1 at 1.78, 1 at 1.80 and 2 at 1.81 Å) [VO₄ tetrahedron, angles 102 to 120°]", "O1, O3 and O4": "1 V at 1.80 to 1.81 Å and 5 Na at 2.33 to 2.47 Å", "O2": "1 V at 1.78 Å and 5 Na (3 at 2.28 to 2.34 and 2 at 3.08 to 3.17 Å)"}, "shortest_distances_of_other_pairs_Å": {"Na–Na": 2.96}, "lowest_mixture_of_other_formulas": [{"formula": "Na3VO4", "space_group": "Pmn2_1", "share_of_atoms": 0.889, "formation_energy_eV_per_atom": -2.288, "structure_is_from": "the Materials Project"}, {"formula": "Na", "share_of_atoms": 0.111}], "energy_above_that_mixture_meV_per_atom": -13}, "structure": {"cell": {"a": 5.71, "b": 5.723, "c": 8.521, "alpha": 86.15, "beta": 70.88, "gamma": 68.69}, "sites": [["Na", "2i", 0.0441, 0.2319, 0.4344], ["Na", "2i", 0.2139, 0.7612, 0.1797], ["Na", "2i", 0.226, 0.254, 0.0146], ["Na", "2i", 0.4478, 0.264, 0.6048], ["V", "2i", 0.4016, 0.7823, 0.7562], ["O", "2i", 0.1957, 0.9815, 0.642], ["O", "2i", 0.2219, 0.641, 0.9202], ["O", "2i", 0.3211, 0.4734, 0.376], ["O", "2i", 0.4365, 0.0239, 0.1995]], "relaxed_in": "r²SCAN+U (U = 1 eV on V)", "before_relaxation": {"source": "a calculated one from the Materials Project", "space_group": "P-1", "cell": {"a": 5.702, "b": 5.714, "c": 8.457, "alpha": 86.53, "beta": 71.18, "gamma": 68.77}, "sites": [["Na", "2i", 0.0439, 0.2307, 0.4339], ["Na", "2i", 0.2136, 0.7597, 0.1783], ["Na", "2i", 0.2259, 0.2526, 0.0145], ["Na", "2i", 0.4442, 0.2658, 0.6072], ["V", "2i", 0.4033, 0.782, 0.7549], ["O", "2i", 0.1944, 0.9842, 0.6426], ["O", "2i", 0.2224, 0.6375, 0.9173], ["O", "2i", 0.318, 0.4742, 0.3771], ["O", "2i", 0.4338, 0.0231, 0.1999]]}}, "notes_on_the_results": {"notes": ["DFT reaches this structure both by itself and after a learned potential has taken the relaxation's first steps. No distortion of lower symmetry was looked for, except any that an order of spins or orbitals brings, so the crystal may be unstable against one.", "Through its 4 to 6 O, each Na shares a face with 0 to 1 Na, edges with 4 to 7 Na and 0 to 3 V, and corners with 6 to 9 Na (Na–O–Na 82 to 166°) and 0 to 4 V. Through its 4 O, V shares edges with 5 Na, and corners with 10 Na.", "Occupations of the d shells' natural orbitals, out of 1 for each spin, with U = 1 eV on V: V, majority 0.98, 0.34, 0.29, 0.27, 0.25 and minority 0.30, 0.27, 0.26, 0.21, 0.16.", "The electrons with a U may settle in several states, and this is the lowest that a search found in this cell."]}, "run_times": {"relaxation_and_ground_state": ["The learned potential PET-OMat, first guess at the structure, which DFT may not use (18 atoms): 9 s on 4 vCPUs (AMD EPYC).", "r²SCAN+U single point, 34 runs: from 6 s (36 atoms, 12 k-points, spin-polarised, light settings) to 77 s (36 atoms, 84 k-points, spin-polarised) on 16 vCPUs, summing to 17 min.", "r²SCAN+U search for the lowest filling of the orbitals, 3 runs (spin-polarised, light settings): from 56 s (36 atoms, 6 k-points) to 2.4 min (18 atoms, 12 k-points) on 4 vCPUs (Intel Xeon), summing to 4.8 min.", "r²SCAN+U relaxation, 2 runs (18 atoms, spin-polarised): 26 s (48 k-points, 3 steps) and 42 s (75 k-points, 7 steps) on 16 vCPUs (Intel Xeon).", "r²SCAN+U single point with band energies, 2 runs (36 atoms, 84 k-points, spin-polarised): 2.2 min (bands at 29 k-points) and 3.4 min (bands at 179 k-points) on 16 vCPUs (Intel Xeon).", "Together these used 6.7 vCPU-hours."]}}